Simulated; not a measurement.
{"material": "amorphous SiO₂/largely crystalline HfO₂ with an oxide layer of 50% Ce and 50% Cs, at 3.6×10¹⁴ cations/cm²", "family": "thinner and thicker dipole layers between amorphous silica and largely crystalline hafnia", "design": {"dopant": "Ce", "codopant": "Cs", "share": 50, "cations": 4}, "added_cations_1e14_per_cm2": {"Ce": 1.81, "Cs": 1.81}, "method": "Learned potentials made this structure. NEP89 quenched the two films, and PET-MAD relaxed them, and then, with every mass set to 25 u, melted the middle of the stack at 5000 K, held it at 3200 K for 4.5 ps, cooled it to 1400 K in 9 ps and then to 100 K, and relaxed it. r²SCAN at 500 eV (PAW, Γ point, dipole correction) then relaxed it for up to 12 steps, towards 0.12 eV/Å. Atoms tagged 0 stayed where the potentials put them, and those tagged 2 moved as one body. The undoped stacks' and crystalline oxides' values were calculated beforehand in the DFT code, with the same PAW files. A threshold shift is the vacuum step of a blank, which is the same stack with a layer of HfO₂, less this stack's. The blank's layer has as many cations as this one. What HSE06 adds to the blank is taken from a blank with eight. No cell was tested for whether bonds still join the silica to the hafnia.", "check_against_measurements": "At this dose the method failed its check. With La, Al and Y, mean shifts from the blank were 0.165 V off, where predicting no shift gives 0.166, though the three came out in the measured order. From the stack with no layer, which wasn't the check's zero, they were 0.05 V off. The measured values were interpolated or scaled from other doses, and the other elements and quantities are unchecked at this one. No measured shift was compared for Ce. No measured shift was compared for Cs.", "limits": "There is no silicon channel, gate metal or fixed charge, and the layer was put at the interface by hand. The potentials have no explicit long-range electrostatics. PET-MAD's energies favour large dipoles more than r²SCAN's do, so it probably exaggerates differences between layers. The slab's free faces can set its gap. The melt's height is fixed by an assumed volume for each oxide, which the added thickness mostly repeats.", "note": "This is one small glass. Its step scatters from glass to glass by 0.6 to 1.2 V, depending on the layer, so only the mean of many is a prediction. A state's shares are as the DFT code divides it among the atoms, and another division would give other shares.", "zero_of_the_shifts": "The blank only adds HfO₂ to HfO₂, which should shift nothing, yet its vacuum step lies 0.21 ± 0.05 V from that of the stack with no layer, for an unknown cause. So the zero of these shifts is unsure by about that much, and those from the blank were mostly more negative than the measured ones.", "threshold_shift_of_all_cells_V": {"mean": -0.886, "standard_error": 0.075, "cells": 119, "mean_from_the_stack_with_no_layer": -0.658}, "r2SCAN": {"vacuum_step_hafnia_less_silica_eV": -0.995, "slab_gap_eV": 0.61, "highest_filled_state_shares": {"O": 0.94, "Si": 0.06, "Hf": 0.0, "Cs": 0.01, "Ce": 0.0}, "lowest_empty_state_shares": {"O": 0.04, "Si": 0.0, "Hf": 0.0, "Cs": 0.0, "Ce": 0.96}, "threshold_shift_V": -0.843, "largest_force_left_eV_per_angstrom": 0.109, "dopants": {"Ce": {"effective_coordination_number": 5.49, "oxygen_bond_angstrom": 2.242, "share_of_its_oxygens_on_Si": 0.22, "share_of_its_oxygens_on_Hf": 0.78}, "Cs": {"effective_coordination_number": 5.12, "oxygen_bond_angstrom": 3.068, "share_of_its_oxygens_on_Si": 0.58, "share_of_its_oxygens_on_Hf": 0.5}}, "Si_O_Si_bridges": 45, "oxygens_on_one_Si": 6, "O_O_bonds": 0}, "structure_from_the_learned_potentials": {"cell_angstrom": [10.5, 10.5, 28.0], "elements": "O Si Si O O Si Si O O Si O O O O O O Si Si O O O O O Si O O O O O Si O O Si Si Si O O O O O Si O Si O O Si O Si O O O O O O Si Si Si O Si O Si O O O O O Si Si Si O O O O O O O Hf O O Hf Hf O Hf O Hf O O Hf O O O Hf O O Hf O Hf O O Hf O O O O Hf O O O Hf Hf O O O Hf O Hf O Hf O O O Hf O Hf O Hf O O O Hf O O Hf O O Hf O Hf O O O Hf O O O O O Cs O Ce O Cs Ce", "tags": "011101101001001000001100111100000101100011010011010001100011010011011000122121121211212112122221111211222212211222212111211221121211122122112122111111111", "positions_angstrom": [[3.617, 1.126, 7.23], [0.118, 0.804, 11.511], [7.819, 0.889, 11.756], [7.904, 0.852, 10.116], [2.63, 7.328, 5.404], [6.747, 4.832, 10.734], [2.931, 1.334, 11.244], [6.095, 4.151, 5.641], [5.592, 10.092, 14.227], [1.507, 3.139, 6.026], [9.418, 0.23, 5.857], [2.13, 8.456, 9.822], [2.141, 4.634, 5.787], [0.182, 6.115, 5.849], [6.228, 3.369, 10.066], [10.441, 2.784, 5.694], [6.279, 2.517, 5.831], [1.749, 6.162, 6.18], [7.219, 9.412, 6.709], [8.988, 1.961, 7.78], [3.2, 10.274, 11.553], [9.298, 1.453, 12.238], [2.459, 2.173, 5.13], [8.832, 9.543, 6.81], [7.097, 7.765, 13.817], [4.455, 8.137, 11.031], [10.0, 7.301, 10.902], [1.916, 7.975, 12.241], [9.32, 8.074, 6.414], [2.61, 7.685, 8.499], [4.846, 8.746, 6.17], [6.202, 2.205, 7.43], [6.778, 5.261, 6.631], [6.977, 9.376, 13.884], [9.443, 6.507, 6.785], [10.464, 1.095, 9.925], [6.639, 1.829, 12.318], [1.699, 2.822, 7.621], [9.465, 6.393, 8.417], [7.808, 2.2, 5.379], [0.263, 8.105, 12.083], [5.946, 6.161, 10.351], [3.26, 8.761, 5.947], [0.365, 4.869, 10.311], [5.09, 1.649, 5.114], [9.194, 1.832, 6.156], [2.814, 1.559, 9.667], [2.941, 8.709, 11.212], [9.324, 9.931, 8.309], [8.3, 5.194, 10.611], [3.969, 6.852, 8.813], [2.619, 8.9, 7.425], [6.53, 4.688, 8.131], [0.1, 9.729, 11.854], [5.447, 2.914, 12.446], [3.077, 2.262, 8.257], [6.088, 8.315, 7.076], [6.265, 6.781, 6.586], [9.757, 5.902, 9.984], [1.475, 1.597, 11.987], [3.602, 1.123, 5.599], [4.087, 2.351, 11.737], [8.343, 5.433, 6.286], [1.749, 6.509, 7.787], [7.59, 9.962, 12.474], [10.154, 7.614, 13.516], [5.746, 3.326, 8.508], [9.142, 0.88, 9.013], [5.154, 7.4, 9.756], [5.972, 8.356, 8.709], [3.092, 10.142, 5.097], [4.138, 3.494, 8.357], [9.34, 7.889, 16.927], [0.328, 7.884, 20.88], [0.376, 9.635, 22.835], [1.526, 9.574, 19.26], [1.742, 9.633, 21.36], [4.278, 5.9, 18.701], [7.27, 2.806, 15.437], [6.991, 2.626, 21.378], [0.217, 7.887, 18.698], [5.58, 0.881, 20.89], [7.812, 2.689, 17.36], [4.112, 2.497, 19.167], [9.583, 4.378, 22.47], [4.984, 3.071, 16.763], [8.435, 9.631, 22.9], [0.412, 4.524, 18.689], [6.666, 0.771, 17.233], [8.102, 4.376, 21.092], [9.501, 9.544, 18.876], [6.991, 6.128, 21.378], [3.178, 9.631, 22.894], [8.437, 6.131, 22.9], [1.742, 2.632, 21.357], [6.752, 9.625, 19.185], [8.068, 6.132, 17.687], [4.097, 7.996, 17.201], [1.503, 4.814, 17.053], [6.994, 9.628, 21.374], [9.14, 1.18, 17.566], [4.198, 9.634, 19.142], [5.621, 2.627, 22.85], [5.575, 4.376, 20.892], [1.741, 6.133, 21.36], [2.857, 7.884, 21.076], [9.602, 6.221, 18.962], [8.105, 7.878, 21.086], [9.581, 7.88, 22.47], [5.192, 4.08, 18.792], [6.798, 6.268, 19.299], [5.577, 7.872, 20.891], [8.436, 2.626, 22.903], [9.583, 0.88, 22.469], [5.622, 6.125, 22.851], [8.018, 9.654, 17.52], [0.326, 4.382, 20.878], [5.211, 0.866, 18.802], [4.107, 5.541, 15.802], [4.077, 0.518, 16.956], [0.378, 2.633, 22.836], [2.819, 9.56, 17.619], [6.69, 4.63, 17.394], [4.324, 4.381, 22.472], [5.62, 9.629, 22.841], [5.429, 7.854, 18.76], [1.618, 6.222, 19.217], [2.859, 0.881, 21.074], [6.762, 2.606, 19.167], [4.324, 7.88, 22.472], [4.926, 3.056, 13.979], [9.207, 4.088, 17.689], [0.283, 0.775, 18.675], [2.855, 4.385, 21.076], [0.377, 6.131, 22.836], [8.779, 7.61, 14.936], [0.33, 0.886, 20.878], [4.326, 0.88, 22.47], [1.038, 2.631, 19.119], [1.355, 0.384, 17.093], [8.108, 0.879, 21.083], [2.874, 6.273, 17.299], [3.179, 2.632, 22.887], [3.178, 6.134, 22.891], [6.882, 7.885, 17.317], [8.045, 9.592, 15.206], [1.578, 7.899, 17.173], [10.096, 4.313, 12.944], [6.166, 4.398, 12.241], [5.428, 1.365, 15.459], [8.099, 5.862, 15.567], [2.002, 2.602, 15.448], [5.896, 4.742, 15.288]]}, "structure_after_r2SCAN": {"cell_angstrom": [10.5, 10.5, 28.0], "elements": "O Si Si O O Si Si O O Si O O O O O O Si Si O O O O O Si O O O O O Si O O Si Si Si O O O O O Si O Si O O Si O Si O O O O O O Si Si Si O Si O Si O O O O O Si Si Si O O O O O O O Hf O O Hf Hf O Hf O Hf O O Hf O O O Hf O O Hf O Hf O O Hf O O O O Hf O O O Hf Hf O O O Hf O Hf O Hf O O O Hf O Hf O Hf O O O Hf O O Hf O O Hf O Hf O O O Hf O O O O O Cs O Ce O Cs Ce", "tags": "011101101001001000001100111100000101100011010011010001100011010011011000122121121211212112122221111211222212211222212111211221121211122122112122111111111", "positions_angstrom": [[3.617, 1.126, 7.23], [0.183, 0.799, 11.466], [7.895, 0.847, 11.736], [7.945, 0.85, 10.102], [2.63, 7.328, 5.404], [6.81, 4.821, 10.715], [3.002, 1.345, 11.238], [6.095, 4.151, 5.641], [5.751, 9.993, 14.221], [1.507, 3.139, 6.026], [9.418, 0.23, 5.857], [2.2, 8.502, 9.822], [2.141, 4.634, 5.787], [0.182, 6.115, 5.849], [6.269, 3.358, 10.054], [10.441, 2.784, 5.694], [6.279, 2.517, 5.831], [1.749, 6.162, 6.18], [7.219, 9.412, 6.709], [8.988, 1.961, 7.78], [3.305, 10.293, 11.563], [9.367, 1.426, 12.215], [2.459, 2.173, 5.13], [8.832, 9.543, 6.81], [7.277, 7.688, 13.789], [4.53, 8.135, 11.025], [10.123, 7.277, 10.863], [2.031, 7.978, 12.232], [9.32, 8.074, 6.414], [2.61, 7.685, 8.499], [4.846, 8.746, 6.17], [6.202, 2.205, 7.43], [6.778, 5.261, 6.631], [7.139, 9.294, 13.848], [9.443, 6.507, 6.785], [10.511, 1.11, 9.887], [6.698, 1.763, 12.298], [1.699, 2.822, 7.621], [9.465, 6.393, 8.417], [7.808, 2.2, 5.379], [0.385, 8.104, 12.025], [5.967, 6.128, 10.336], [3.26, 8.761, 5.947], [0.419, 4.834, 10.223], [5.09, 1.649, 5.114], [9.194, 1.832, 6.156], [2.864, 1.538, 9.662], [3.034, 8.733, 11.203], [9.324, 9.931, 8.309], [8.356, 5.21, 10.606], [3.969, 6.852, 8.813], [2.619, 8.9, 7.425], [6.53, 4.688, 8.131], [0.206, 9.721, 11.782], [5.538, 2.882, 12.421], [3.077, 2.262, 8.257], [6.088, 8.315, 7.076], [6.265, 6.781, 6.586], [9.813, 5.884, 9.959], [1.536, 1.594, 11.958], [3.602, 1.123, 5.599], [4.144, 2.381, 11.728], [8.343, 5.433, 6.286], [1.749, 6.509, 7.787], [7.702, 9.905, 12.426], [10.309, 7.606, 13.457], [5.746, 3.326, 8.508], [9.172, 0.883, 9.002], [5.178, 7.373, 9.744], [5.972, 8.356, 8.709], [3.092, 10.142, 5.097], [4.138, 3.494, 8.357], [9.719, 7.82, 16.814], [0.787, 7.788, 20.762], [0.836, 9.539, 22.717], [1.956, 9.487, 19.144], [2.202, 9.538, 21.242], [4.719, 5.807, 18.536], [7.595, 2.734, 15.326], [7.45, 2.531, 21.261], [0.631, 7.805, 18.588], [6.039, 0.786, 20.772], [8.226, 2.612, 17.232], [4.55, 2.4, 19.085], [10.042, 4.282, 22.353], [5.291, 3.094, 16.654], [8.894, 9.535, 22.782], [0.845, 4.432, 18.565], [7.053, 0.723, 17.144], [8.562, 4.281, 20.974], [9.922, 9.462, 18.762], [7.45, 6.032, 21.26], [3.637, 9.536, 22.777], [8.896, 6.035, 22.782], [2.201, 2.537, 21.24], [7.186, 9.528, 19.066], [8.492, 6.02, 17.583], [4.51, 7.92, 17.091], [1.913, 4.728, 16.924], [7.454, 9.533, 21.256], [9.548, 1.089, 17.441], [4.625, 9.526, 19.042], [6.08, 2.531, 22.733], [6.035, 4.281, 20.774], [2.2, 6.038, 21.242], [3.316, 7.788, 20.958], [10.038, 6.129, 18.838], [8.565, 7.783, 20.969], [10.04, 7.784, 22.352], [5.617, 3.984, 18.69], [7.239, 6.174, 19.177], [6.036, 7.777, 20.774], [8.895, 2.531, 22.786], [10.042, 0.784, 22.351], [6.081, 6.03, 22.733], [8.42, 9.6, 17.428], [0.785, 4.286, 20.761], [5.63, 0.765, 18.719], [4.424, 5.559, 15.593], [4.465, 0.486, 16.91], [0.838, 2.537, 22.718], [3.238, 9.476, 17.515], [7.104, 4.526, 17.284], [4.784, 4.285, 22.355], [6.08, 9.534, 22.723], [5.849, 7.751, 18.636], [2.056, 6.129, 19.091], [3.319, 0.785, 20.956], [7.204, 2.531, 19.045], [4.784, 7.784, 22.355], [5.098, 2.996, 13.973], [9.633, 4.008, 17.548], [0.7, 0.682, 18.554], [3.315, 4.29, 20.958], [0.836, 6.035, 22.719], [8.98, 7.567, 14.889], [0.79, 0.791, 20.76], [4.785, 0.784, 22.353], [1.448, 2.537, 18.981], [1.749, 0.27, 16.969], [8.567, 0.784, 20.966], [3.271, 6.203, 17.171], [3.638, 2.536, 22.769], [3.638, 6.038, 22.774], [7.282, 7.784, 17.178], [8.252, 9.561, 15.119], [1.98, 7.815, 17.059], [10.372, 4.296, 12.891], [6.272, 4.364, 12.23], [5.765, 1.315, 15.392], [8.427, 5.768, 15.449], [2.309, 2.485, 15.32], [6.21, 4.7, 15.201]]}, "run_times": ["melt and quench of 2 cells with the learned potential PET-MAD, 64 runs (153 atoms): 3,071 to 5,132 s each on 4 vCPUs (AMD EPYC, Intel Xeon).", "r²SCAN relaxation, 125 runs (153 atoms): 310 to 4,930 s each on 16 vCPUs (AMD EPYC, Intel Xeon).", "HSE06 single point, 4 runs (153 atoms): 398 to 984 s each on 16 vCPUs (AMD EPYC, Intel Xeon).", "r²SCAN relaxation, with no result as it passed its time limit: 21,604 s on 16 vCPUs (AMD EPYC)."]}